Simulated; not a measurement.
{"series": "Exchange of H in SiH3Z with H2O, in the gas", "what_changes": "the ligand Z, which stays", "about": "These values are gathered from the members' own records, and the series may have further members that aren't given here. A pair of members is compared in the methods that have both. The methods disagree on it if two put it in opposite orders, each by more than any stated margin, and it's otherwise too close to tell if one is within that margin. Signs are counted likewise. A percentage is null where the mean size is within the margin. Agreement between methods doesn't show that they're right.", "quantities": [{"quantity": "the reaction's enthalpy at 298 K, in kJ/mol", "methods_and_checks": ["Single points, in Gaussian bases, on PBE0-D3(BJ) structures, with shared vibrational and spin–orbit terms. CCSD(T) is in a triple-zeta basis, with MP2's correction to quadruple zeta. A member may never have been made. The check that follows covers only the members that are marked as within it. On 30 measured exchange enthalpies (nearly all the mean, per ligand, of replacing all of a centre's halides, methyls or hydrides with HF or water), ωB97M-V is off by a mean of 5 kJ/mol (11%), and passes the marks that were set beforehand."], "members": [{"member": "SiH4 (Z = H)", "note": "It's within the check.", "ωB97M-V": -68.2, "PBE0-D3(BJ)": -60.8, "r²SCAN-D4": -71.6, "ωB97M(2)": -67.7, "CCSD(T)": -69.5}, {"member": "SiH3Me (Z = Me)", "note": "It's within the check.", "ωB97M-V": -79.7, "PBE0-D3(BJ)": -71.8, "r²SCAN-D4": -83.6, "ωB97M(2)": -78.8, "CCSD(T)": -80.3}, {"member": "SiH3(SiH3) (Z = SiH3, silyl)", "note": "It's within the check.", "ωB97M-V": -62.9, "PBE0-D3(BJ)": -55.1, "r²SCAN-D4": -65.8, "ωB97M(2)": -62.3, "CCSD(T)": -63.7}, {"member": "SiH3Cl (Z = Cl)", "note": "It's within the check.", "ωB97M-V": -89.8, "PBE0-D3(BJ)": -82.4, "r²SCAN-D4": -94.7, "ωB97M(2)": -89.1, "CCSD(T)": -90.4}, {"member": "SiH3(NMe2) (Z = NMe2, dimethylamido)", "note": "It's within the check.", "ωB97M-V": -96.4, "PBE0-D3(BJ)": -88.7, "r²SCAN-D4": -100.2, "ωB97M(2)": -96.0, "CCSD(T)": -97.4}, {"member": "SiH3(NEt2) (Z = NEt2, diethylamido)", "note": "It's within the check.", "ωB97M-V": -97.8, "PBE0-D3(BJ)": -90.1, "r²SCAN-D4": -101.6, "ωB97M(2)": -97.5, "CCSD(T)": -98.8}, {"member": "SiH3(NiPr2) (Z = NiPr2, diisopropylamido)", "note": "It's within the check.", "ωB97M-V": -97.2, "PBE0-D3(BJ)": -89.2, "r²SCAN-D4": -101.0, "ωB97M(2)": -96.7, "CCSD(T)": -98.2}, {"member": "SiH3(NsBu2) (Z = NsBu2, di-sec-butylamido)", "note": "It's within the check.", "ωB97M-V": -98.0, "PBE0-D3(BJ)": -89.4, "r²SCAN-D4": -101.3, "ωB97M(2)": -96.8, "CCSD(T)": -98.2}, {"member": "SiH3(NSi2H6) (Z = NSi2H6, disilylamido)", "note": "It's within the check.", "ωB97M-V": -95.0, "PBE0-D3(BJ)": -87.4, "r²SCAN-D4": -99.3, "ωB97M(2)": -94.3, "CCSD(T)": -95.8}], "agreement": {"margin": 4.0, "all methods": {"on_each_member's_sign": {"agree": 9, "disagree": 0}, "on_each_pair's_order": {"agree": 26, "disagree": 0, "too_close_to_tell": 10}}, "PBE0-D3(BJ) against ωB97M-V": {"on_each_member's_sign": {"agree": 9, "disagree": 0}, "on_each_pair's_order": {"agree": 26, "disagree": 0, "too_close_to_tell": 10}, "mean_difference": 7.79, "mean_absolute_difference_as_percent_of_the_mean_size": 8.9, "mean_absolute_difference_in_changes_between_members_as_percent_of_their_mean_size": 2.7}, "r²SCAN-D4 against ωB97M-V": {"on_each_member's_sign": {"agree": 9, "disagree": 0}, "on_each_pair's_order": {"agree": 26, "disagree": 0, "too_close_to_tell": 10}, "mean_difference": -3.79, "mean_absolute_difference_as_percent_of_the_mean_size": 4.3, "mean_absolute_difference_in_changes_between_members_as_percent_of_their_mean_size": 4.4}, "ωB97M(2) against ωB97M-V": {"on_each_member's_sign": {"agree": 9, "disagree": 0}, "on_each_pair's_order": {"agree": 26, "disagree": 0, "too_close_to_tell": 10}, "mean_difference": 0.644, "mean_absolute_difference_as_percent_of_the_mean_size": 0.7, "mean_absolute_difference_in_changes_between_members_as_percent_of_their_mean_size": 2.1}, "CCSD(T) against ωB97M-V": {"on_each_member's_sign": {"agree": 9, "disagree": 0}, "on_each_pair's_order": {"agree": 26, "disagree": 0, "too_close_to_tell": 10}, "mean_difference": -0.811, "mean_absolute_difference_as_percent_of_the_mean_size": 0.9, "mean_absolute_difference_in_changes_between_members_as_percent_of_their_mean_size": 2.4}}}, {"quantity": "the saddle point's enthalpy over the separate reactants at 298 K, in kJ/mol", "methods_and_checks": ["Single points, in Gaussian bases, on PBE0-D3(BJ) structures, with shared vibrational and spin–orbit terms. CCSD(T) is in a triple-zeta basis, with MP2's correction to quadruple zeta. A member may never have been made. The check that follows covers only the members that are marked as within it. A check on 9 measured activation energies (of β-hydride elimination from alkyls of B, Al and Ga, and of the decay of SiH4, Si2H6 and GeH4) missed its marks, as only 5 gave a saddle in PBE0. With ωB97M-V added for such saddles, 9 of the same cases give one, and ωB97M-V is off by a mean of 10 kJ/mol (6.3%), and most on Si2H6, whose saddle lies under its products. Its changes between like molecules are 83% off, and too few are clear for a verdict. Any complex of the two reactants isn't calculated here. Where a Lewis acid meets a base such as NH3 or H2O, the barrier from their complex can be higher by 100 kJ/mol or more."], "members": [{"member": "SiH4 (Z = H)", "ωB97M-V": 153.6, "PBE0-D3(BJ)": 144.1, "r²SCAN-D4": 138.8, "ωB97M(2)": 161.3, "CCSD(T)": 164.4}, {"member": "SiH3Me (Z = Me)", "ωB97M-V": 148.5, "PBE0-D3(BJ)": 139.8, "r²SCAN-D4": 134.2, "ωB97M(2)": 156.0, "CCSD(T)": 159.1}, {"member": "SiH3(SiH3) (Z = SiH3, silyl)", "ωB97M-V": 149.6, "PBE0-D3(BJ)": 140.3, "r²SCAN-D4": 134.9, "ωB97M(2)": 157.2, "CCSD(T)": 160.6}, {"member": "SiH3Cl (Z = Cl)", "ωB97M-V": 127.3, "PBE0-D3(BJ)": 118.7, "r²SCAN-D4": 112.8, "ωB97M(2)": 134.9, "CCSD(T)": 138.7}, {"member": "SiH3(NMe2) (Z = NMe2, dimethylamido)", "ωB97M-V": 125.8, "PBE0-D3(BJ)": 115.8, "r²SCAN-D4": 110.1, "ωB97M(2)": 131.4, "CCSD(T)": 133.9}, {"member": "SiH3(NEt2) (Z = NEt2, diethylamido)", "ωB97M-V": 122.8, "PBE0-D3(BJ)": 114.2, "r²SCAN-D4": 107.8, "ωB97M(2)": 128.6, "CCSD(T)": 131.2}, {"member": "SiH3(NiPr2) (Z = NiPr2, diisopropylamido)", "ωB97M-V": 131.6, "PBE0-D3(BJ)": 122.2, "r²SCAN-D4": 116.7, "ωB97M(2)": 137.5, "CCSD(T)": 139.7}, {"member": "SiH3(NsBu2) (Z = NsBu2, di-sec-butylamido)", "ωB97M-V": 131.3, "PBE0-D3(BJ)": 121.8, "r²SCAN-D4": 116.5, "ωB97M(2)": 137.2, "CCSD(T)": 139.4}, {"member": "SiH3(NSi2H6) (Z = NSi2H6, disilylamido)", "ωB97M-V": 127.6, "PBE0-D3(BJ)": 117.8, "r²SCAN-D4": 113.8, "ωB97M(2)": 134.7, "CCSD(T)": 138.1}], "agreement": {"margin": 4.0, "all methods": {"on_each_member's_sign": {"agree": 9, "disagree": 0}, "on_each_pair's_order": {"agree": 24, "disagree": 0, "too_close_to_tell": 12}}, "PBE0-D3(BJ) against ωB97M-V": {"on_each_member's_sign": {"agree": 9, "disagree": 0}, "on_each_pair's_order": {"agree": 24, "disagree": 0, "too_close_to_tell": 12}, "mean_difference": -9.27, "mean_absolute_difference_as_percent_of_the_mean_size": 6.8, "mean_absolute_difference_in_changes_between_members_as_percent_of_their_mean_size": 4.6}, "r²SCAN-D4 against ωB97M-V": {"on_each_member's_sign": {"agree": 9, "disagree": 0}, "on_each_pair's_order": {"agree": 25, "disagree": 0, "too_close_to_tell": 11}, "mean_difference": -14.7, "mean_absolute_difference_as_percent_of_the_mean_size": 10.9, "mean_absolute_difference_in_changes_between_members_as_percent_of_their_mean_size": 4.4}, "ωB97M(2) against ωB97M-V": {"on_each_member's_sign": {"agree": 9, "disagree": 0}, "on_each_pair's_order": {"agree": 25, "disagree": 0, "too_close_to_tell": 11}, "mean_difference": 6.74, "mean_absolute_difference_as_percent_of_the_mean_size": 5.0, "mean_absolute_difference_in_changes_between_members_as_percent_of_their_mean_size": 7.8}, "CCSD(T) against ωB97M-V": {"on_each_member's_sign": {"agree": 9, "disagree": 0}, "on_each_pair's_order": {"agree": 25, "disagree": 0, "too_close_to_tell": 11}, "mean_difference": 9.67, "mean_absolute_difference_as_percent_of_the_mean_size": 7.1, "mean_absolute_difference_in_changes_between_members_as_percent_of_their_mean_size": 12.2}}}]}